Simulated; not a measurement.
{"formula": "Sc6NiAl2", "space_group": "P-62m", "property": "optical response and colour of a metal", "method": {"name": "r²SCAN", "program": "dft", "known_error": "In our tests on 21 metals, its reflectance near 633 nm missed the measured one by 4 percentage points in the median, but by 19 to 28 in copper, TiN and AuAl₂, and in an earlier test by 38 in VN."}, "notes": ["The spectrum is that of independent particles, without local fields or spin–orbit coupling. The free electrons' damping isn't calculated, but taken as 0.1 eV. The transitions between bands are smeared by 0.1 eV, and their lifetimes, which would smooth peaks and dips, are left out.", "A reflectance is a flat surface's at normal incidence, and the colour is that of its mirror reflection in daylight. They and ε are means over polarisations. The film is free-standing and has that mean ε, and the sunlight is AM1.5G. The sphere is far smaller than the wavelength, and a value for a range is a mean over photon energy.", "These are the figures of the magnetic order that is given, and can change much with that order. The plasma energy and colour can be far off if the moments are false.", "The lowest plasmon is taken as the first energy at which ε₁ rises through zero with an ε₂ under 2, or under 5 if that zero is sharp. The strongest peak of energy loss can lie far higher. Over 8 eV ε₁ often grazes zero, so the plasmon can be many eV wide, and another zero could have counted. Its energy hasn't been tested against measurement.", "The remaining notes are on the crystal's structure and ground state.", "r²SCAN can give a metal moments that are too large, or that the real one lacks, and can choose the wrong order."], "values": {"unscreened_plasma_energy_of_free_electrons_eV": 2.84, "least_unscreened_plasma_energy_over_polarisations_eV": 1.6, "polarisation_of_plasmon_and_onset": "along c", "lowest_plasmon_eV": 13.69, "interband_onset_eV": null, "reflectance_percent": {"450 nm": 43, "550 nm": 47, "633 nm": 49, "650 nm": 50}, "permittivity_at_633_nm": {"ε1": -0.51, "ε2": 14}, "interband_ε2": {"0.5 eV": 37, "0.75 eV": 36, "1 eV": 32, "1.25 eV": 24, "1.5 eV": 21, "2 eV": 14, "3 eV": 11, "5 eV": 5.1}, "plasmonic_quality_−ε1/ε2_at_633_nm": 0.04, "colour_CIELAB": {"L*": 74, "a*": -1, "b*": 4, "C*": 4}, "sunlight_absorbed_by_an_opaque_piece_percent": 47, "daylight_through_a_10_nm_film_percent": 33, "width_of_hyperbolic_range_eV": 0.0, "absorption_of_a_small_sphere_in_water_um2_per_um3": {"400 to 700 nm": 20, "700 to 1350 nm": 6.3}, "mean_interband_ε2_from_800_to_2500_nm": 29}, "structure": {"cell": {"a": 7.993, "c": 3.418}, "sites": [["Sc", "3f", 0.398, 0, 0], ["Sc", "3g", 0.7549, 0, 0.5], ["Ni", "1a", 0, 0, 0], ["Al", "2d", "1/3", "2/3", 0.5]], "relaxed_in": "r²SCAN", "starting_structure": "a calculated one from the Open Quantum Materials Database"}, "ground_state": {"method": "r²SCAN", "program": "dft", "energy_above_hull_meV_per_atom": 23, "magnetic_order": "ferromagnetic"}, "notes_on_the_results": {"notes": ["The free electrons' plasma energy is 2.84 eV (1.6 across c and 4.4 along c). The plasmon is given for light polarised along c, where the crystal conducts best. That polarisation's ε₁ first rises through zero at 2.90 eV, but with an ε₂ of 8.9 that is too damped to count as a plasmon. The lowest zero that is sharp, or has little loss, is the plasmon at 13.69 eV.", "Up to 8 eV, the mean ε₂ of the transitions between bands has a local peak of 7.4 at 6.2 eV. For light polarised along c, the ε₂ of the transitions between bands is already over 1 at 0.3 eV, the lowest energy that is looked at, so no onset is given. A clear window, in which it stays under 1 just above the plasmon, is looked for only where the plasmon lies under 5 eV.", "At 633 nm, by axis, ε is 1.1 + 14i across c and −3.6 + 14i along c. Depending on the polarisation, it reflects 46% across c and 54% along c, a contrast of 8 points.", "Between 0.5 and 5 eV, a small sphere of it in water absorbs with its most prominent peak at 4.86 eV, where its cross-section for each volume is 87 μm² per μm³ and ε is −1.8 + 4.6i for the polarisation that absorbs most. The sphere's plasmon needs ε₁ near −3.5 and a small ε₂.", "From 0.3 eV, the lowest energy that is looked at, to 1.54 eV, ε₁ is negative for one polarisation and positive for another, and that is the widest of several such stretches. But to count as hyperbolic it has to be larger in size than ε₂ in both, and no such range is 0.05 eV wide. Within that stretch it comes nearest at 0.60 eV, where ε is 24 + 32i across c and −43 + 48i along c."]}, "run_times": {"this_property": ["r²SCAN single point with independent-particle optics (9 atoms, 720 k-points, 141 bands, k·p interpolation between the k-points, spin-polarised): 70 s on 16 vCPUs (AMD EPYC)."]}}